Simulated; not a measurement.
{"formula": "BaSm2CoO5", "space_group": "Immm", "property": "infrared spectrum", "method": {"name": "r²SCAN+U (U = 2.3 eV on Co), from the harmonic vibrations at Γ and the Born charges, with those charges from Berry phases, and with the electronic permittivity in HSE06", "program": "our DFT code", "known_error": "In our tests of r²SCAN on 200 measured infrared and Raman lines of 41 crystals, half of the frequencies were within 1.6% and nine in ten within 7%, soft ones worst, but no intensity was compared with a measurement; none of those tests used our PAW files with 4f in the core or was on a magnet."}, "notes": ["In our tests HSE06's electronic permittivity was 5% below the measured one in MnO, and 7 to 25% below PBEsol+U's in four oxides.", "By symmetry, the optical modes are 3Ag + B1g + 2B2g + 3B3g, seen in Raman spectra alone; 5B1u + 5B2u + 4B3u, seen in infrared spectra alone; and Au, seen in neither.", "Only a few kinds of bond are examined in naming a mode's motion, so it may also stretch others.", "The magnetic order has less symmetry than the atoms, and the modes are averaged over its domains, so any splitting that it causes is left out.", "The lines are at their harmonic, transverse frequencies, and a negative one is imaginary. Stability away from Γ wasn't calculated. Intensities are areas, averaged over directions and for a mole of the formula as it's written. A relative one has the largest as 100, and is null where symmetry forbids the line. Brackets give the direction of the field that is absorbed. Only the main shares of the kinetic energy are given.", "The remaining notes are on the crystal's structure and ground state.", "Sm is calculated as trivalent, with its 4f electrons held in the core, so their moment and levels are left out. Its PAW file is pslibrary's, regenerated with an added f projector that was set by agreement with VASP.", "Sm's empty 4f level may really lie below the conduction band, and narrow the gap.", "In our tests on oxides, the gap in r²SCAN with a U missed measured ones by 0.5 eV on average, and was about as often too wide as too narrow.", "r²SCAN+U can choose the wrong magnetic order, or give one to a crystal that really has none."], "caution": "Some of these results are doubtful; see the notes after them.", "structure": {"cell": {"a": 3.79, "b": 5.889, "c": 11.718}, "sites": [["Ba", "2a", 0, 0, 0], ["Sm", "4j", 0.5, 0, 0.2969], ["Co", "2c", 0.5, 0.5, 0], ["O", "2d", 0.5, 0, 0.5], ["O", "8l", 0, 0.2421, 0.3523]], "relaxed_in": "r²SCAN+U (U = 2.3 eV on Co)", "starting_structure": "a measured one from the Crystallography Open Database"}, "values": {"infrared_active_lines": 14, "strongest_line_cm-1": null, "as_calculated_for_the_unstable_structure": {"strongest_line_cm-1": 312, "its_intensity_km_per_mol": 1536, "total_intensity_km_per_mol": 6709, "highest_polar_longitudinal_frequency_cm-1": 781, "lines": [{"frequency_cm-1": -52, "symmetry": "B2u (∥ b)", "relative_intensity": 5, "raman_active": false, "kinetic_energy": "O 40%, Co 28%, Sm 17%"}, {"frequency_cm-1": 28, "symmetry": "B3u (∥ a)", "relative_intensity": 5, "raman_active": false, "kinetic_energy": "Ba 76%, Sm 18%"}, {"frequency_cm-1": 99, "symmetry": "B1u (∥ c)", "relative_intensity": 6, "raman_active": false, "kinetic_energy": "Ba 72%"}, {"frequency_cm-1": 106, "symmetry": "B2u (∥ b)", "relative_intensity": 12, "raman_active": false, "kinetic_energy": "Ba 52%, O 38%"}, {"frequency_cm-1": 123, "symmetry": "B2g", "relative_intensity": null, "raman_active": true, "kinetic_energy": "Sm 99%"}, {"frequency_cm-1": 150, "symmetry": "B2u (∥ b)", "relative_intensity": 4, "raman_active": false, "kinetic_energy": "Co 46%, O 43%"}, {"frequency_cm-1": 173, "symmetry": "B3g", "relative_intensity": null, "raman_active": true, "kinetic_energy": "O 100%"}, {"frequency_cm-1": 175, "symmetry": "Ag", "relative_intensity": null, "raman_active": true, "kinetic_energy": "Sm 100%"}, {"frequency_cm-1": 176, "symmetry": "B3u (∥ a)", "relative_intensity": 28, "raman_active": false, "kinetic_energy": "Co 50%, Sm 27%, O 23%"}, {"frequency_cm-1": 200, "symmetry": "B1u (∥ c)", "relative_intensity": 17, "raman_active": false, "kinetic_energy": "Co 76%", "motion": "stretches Co–O"}, {"frequency_cm-1": 205, "symmetry": "B3g", "relative_intensity": null, "raman_active": true, "kinetic_energy": "Sm 100%"}, {"frequency_cm-1": 247, "symmetry": "Au", "relative_intensity": null, "raman_active": false, "kinetic_energy": "O 100%"}, {"frequency_cm-1": 252, "symmetry": "B2u (∥ b)", "relative_intensity": 78, "raman_active": false, "kinetic_energy": "O 69%, Sm 15%"}, {"frequency_cm-1": 293, "symmetry": "B3u (∥ a)", "relative_intensity": 82, "raman_active": false, "kinetic_energy": "O 75%, Co 21%"}, {"frequency_cm-1": 296, "symmetry": "B2g", "relative_intensity": null, "raman_active": true, "kinetic_energy": "O 99%"}, {"frequency_cm-1": 312, "symmetry": "B1u (∥ c)", "relative_intensity": 100, "raman_active": false, "kinetic_energy": "O 72%, Sm 26%"}, {"frequency_cm-1": 326, "symmetry": "B1g", "relative_intensity": null, "raman_active": true, "kinetic_energy": "O 100%"}, {"frequency_cm-1": 372, "symmetry": "B2u (∥ b)", "relative_intensity": 44, "raman_active": false, "kinetic_energy": "O 97%", "motion": "stretches Co–O"}, {"frequency_cm-1": 389, "symmetry": "B3g", "relative_intensity": null, "raman_active": true, "kinetic_energy": "O 100%", "motion": "stretches Co–O"}, {"frequency_cm-1": 407, "symmetry": "B1u (∥ c)", "relative_intensity": 23, "raman_active": false, "kinetic_energy": "O 99%"}, {"frequency_cm-1": 417, "symmetry": "Ag", "relative_intensity": null, "raman_active": true, "kinetic_energy": "O 100%"}, {"frequency_cm-1": 505, "symmetry": "Ag", "relative_intensity": null, "raman_active": true, "kinetic_energy": "O 100%", "motion": "stretches Co–O"}, {"frequency_cm-1": 553, "symmetry": "B1u (∥ c)", "relative_intensity": 2, "raman_active": false, "kinetic_energy": "O 100%"}, {"frequency_cm-1": 741, "symmetry": "B3u (∥ a)", "relative_intensity": 30, "raman_active": false, "kinetic_energy": "O 83%, Co 17%", "motion": "stretches Co–O"}]}}, "ground_state": {"method": "r²SCAN+U", "program": "our DFT code", "energy_above_hull_meV_per_atom": 0, "magnetic_order_without_4f_moments": "antiferromagnetic"}, "notes_on_the_results": {"notes": ["The second strongest line, at 293 cm⁻¹, is 82% as strong as the strongest, so a small error could make them change places. No line or strength counts as a value, since the structure is unstable.", "The Born charges, as means over directions and each element's atoms, are 2.86 for Ba, 3.77 for Sm, 2.01 for Co and −2.48 for O. A line's dipole needn't follow from the mean Born charges, since their principal values run from −2.99 to −1.71 for O.", "An imaginary frequency means that in r²SCAN+U the crystal would distort along that vibration. Moving the atoms along the vibration at 52i cm⁻¹ would lower the space group to Imm2."]}, "run_times": {"this_property": ["Our DFT code, r²SCAN+U finite-difference Γ-point phonons with their ground state (18 atoms, 60 k-points, spin-polarised): 20 min on 16 vCPUs (Intel Xeon).", "Our DFT code, r²SCAN+U single point with Berry-phase polarisation, 17 runs (18 atoms, 100 k-points, spin-polarised): 14 to 48 s each on 16 vCPUs, summing to 9.3 min.", "Our DFT code, HSE06 single point (18 atoms, 3×3×3 k-mesh, spin-polarised): 2.4 min on 16 vCPUs (Intel Xeon).", "Our DFT code, HSE06 DFPT permittivity and Born charges with their ground state (18 atoms, 3×3×3 k-mesh, spin-polarised): 8.1 min on 32 vCPUs (Intel Xeon).", "Together these used 13 vCPU-hours."]}}